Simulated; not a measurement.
{"formula": "CoI2", "space_group": "P-3m1", "property": "the gap in a hybrid made for molecules, with unscreened exchange at long range", "method": {"name": "a long-range corrected hybrid, starting from the crystal as relaxed in r²SCAN+U+rVV10 (U = 2.3 eV on Co)", "program": "dft", "settings": {"hybrid": "CAM-B3LYP"}, "run_in": "CAM-B3LYP", "as_run": ["The DFT code calculated the crystal as relaxed in r²SCAN+U+rVV10, with no atom moved and in its magnetic order, in CAM-B3LYP, which has 19% exact exchange at short range and 65% at long range, with parameters fitted to molecules."], "in_general": "CAM-B3LYP (Yanai et al., 2004) and LC-ωPBE (Vydrov and Scuseria, 2006) lack a crystal's screening. Spin–orbit coupling and zero-point motion are left out. Allowing for those, in our tests CAM-B3LYP's gaps were 1 to 3 eV too wide in semiconductors and main-group oxides, and LC-ωPBE's 4 to 5, reaching 5 and 7 with partly filled d shells. CAM-B3LYP was within about 1 eV in alkali halides and alkaline-earth fluorides. The DFT code gives the levels and the moments. Our own scripts find the band edges, taking levels between the k-mesh's points from a like hybrid of shorter range.", "caveats": ["Spin–orbit coupling, which is left out, may narrow this gap. In our tests on 207 iodides, pooled over methods from PBE and r²SCAN to hybrids and G₀W₀, it took 0.2 eV off the gap in the median, and up to 0.5."]}, "structure": {"cell": {"a": 4.039, "c": 6.642}, "sites": [["Co", "1a", 0, 0, 0], ["I", "2d", "1/3", "2/3", 0.2357]], "relaxed_in": "r²SCAN+U+rVV10 (U = 2.3 eV on Co)", "starting_structure": "a calculated one from the Materials Project"}, "values": {"band_gap_by_CAM-B3LYP_in_eV": 5.48}, "notes_on_the_results": {"notes": ["The DFT code calculated the crystal as relaxed in r²SCAN+U+rVV10, with no atom moved and in its magnetic order, in CAM-B3LYP, which has 19% exact exchange at short range and 65% at long range, with parameters fitted to molecules.", "Band gap (CAM-B3LYP): 5.48 eV, indirect. The least direct gap is 5.49 eV. That is in the zone of the magnetic cell, which is twice as large as the crystal's primitive cell and folds its bands. Spin–orbit coupling, which is left out, may narrow this gap. In our tests on 207 iodides, pooled over methods from PBE and r²SCAN to hybrids and G₀W₀, it took 0.2 eV off the gap in the median, and up to 0.5. r²SCAN+U+rVV10's own gap is 2.00 eV, and its least direct gap is 2.02 eV.", "Moments in CAM-B3LYP: Co 2.64 (2.62 before) μB, with a net moment of 0.00 μB per formula unit."]}, "run_times": {"this_calculation": ["CAM-B3LYP single point (6 atoms, 50 k-points, spin-polarised): 68 s on 16 vCPUs (AMD EPYC).", "The DFT code, double-range-separated hybrid single point with band energies (6 atoms, 50 k-points, bands at 5 k-points, spin-polarised): 57 s on 16 vCPUs (AMD EPYC).", "Together these used 33 vCPU-minutes."]}}